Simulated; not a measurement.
{"formula": "ScRhAu", "space_group": "P6_3/mmc", "property": "relaxed structure and formation energy", "method": {"name": "r²SCAN", "program": "our DFT code", "known_error": "On alloys and other crystals with few anions or none in our tests, it missed measured formation enthalpies by 0.05 eV per atom and volumes by 1.5% on average. Its competing phases and elements may have used any of our builds. Put on one zero, their energies agreed within 0.13 meV per atom in nine of ten, but about one magnetic run in fifty ended in another state."}, "notes": ["A learned potential took the relaxation's first steps, and DFT finished it. No distortion of lower symmetry was looked for, except any that an order of spins or orbitals brings, so the crystal may be unstable against one.", "The values with spin–orbit coupling rest on a further run, with no atom moved. All the others leave it out. In our tests on six compounds, our DFT code and VASP differed by 0.01 eV per atom on average in the coupling's effect on the formation energy.", "The hull is built from a list of measured and predicted phases of these elements, in the same method. Most of those were relaxed by a learned potential and then loosely by DFT, which in a few left the potential's cell as it was.", "In our tests the cohesive energies of 22 transition metals missed by 0.4 eV per atom on average, and a compound carries its elements' errors in proportion.", "The states at the Fermi level are averaged over about 0.1 eV.", "The formation energy is relative to hcp Sc (ferromagnetic in r²SCAN, unlike the real metal; the moments lower that metal by about 40 meV per Sc atom), fcc Rh and fcc Au.", "Our list of phases has no other structure of this formula, so none was compared."], "values": {"formation_energy_eV_per_atom": -0.748, "energy_above_hull_meV_per_atom": 90, "cohesive_energy_eV_per_atom": 5.05, "band_gap_eV": 0.0, "states_at_fermi_level_per_eV_per_atom": 0.49, "unenhanced_sommerfeld_coefficient_mJ_per_K2_per_mol_of_atoms": 1.16, "density_g_per_cm3": 11.42, "volume_Å3_per_atom": 16.72, "magnetic_order": "none", "formation_energy_with_spin_orbit_eV_per_atom": -0.761, "band_gap_with_spin_orbit_eV": 0.0, "states_at_fermi_level_with_spin_orbit_per_eV_per_atom": 0.51, "dimensions_of_bonding": 3, "is_polar": false, "nearest_neighbours_Å": {"Sc–Rh": 2.65, "Au–Au": 2.75}, "neighbours": {"Sc": "5 Rh (3 at 2.65 and 2 at 2.75 Å) and 6 Au at 2.99 Å", "Rh": "5 Sc (3 at 2.65 and 2 at 2.75 Å) and 6 Au at 2.99 Å", "Au": "2 Au at 2.75 Å, 6 Sc at 2.99 Å and 6 Rh at 2.99 Å"}, "shortest_distances_of_other_pairs_Å": {"Sc–Sc": 3.82, "Rh–Rh": 3.82}, "lowest_mixture_of_other_formulas": [{"formula": "Sc2Rh3Au3", "space_group": "Pmmm", "share_of_atoms": 0.381, "formation_energy_eV_per_atom": -0.706, "structure_is_from": "Alexandria"}, {"formula": "Sc5Rh6Au", "space_group": "Immm", "share_of_atoms": 0.381, "formation_energy_eV_per_atom": -0.949, "structure_is_by_analogy": true}, {"formula": "ScAu2", "space_group": "I4/mmm", "share_of_atoms": 0.238, "formation_energy_eV_per_atom": -0.874, "structure_is_from": "the Materials Project"}], "energy_above_that_mixture_meV_per_atom": 90}, "structure": {"cell": {"a": 4.59, "c": 5.498}, "sites": [["Sc", "2c", "1/3", "2/3", 0.25], ["Rh", "2d", "1/3", "2/3", 0.75], ["Au", "2a", 0, 0, 0]], "relaxed_in": "r²SCAN", "before_relaxation": {"source": "a calculated one from the Alexandria database", "space_group": "P6_3/mmc", "cell": {"a": 4.63, "c": 5.543}, "sites": [["Sc", "2c", "1/3", "2/3", 0.25], ["Rh", "2d", "1/3", "2/3", 0.75], ["Au", "2a", 0, 0, 0]]}}, "notes_on_the_results": {"notes": ["No lower state came from starting with parallel or opposed spins."]}, "run_times": {"relaxation_and_ground_state": ["The learned potential PET-MAD, first guess at the structure, which DFT may not use (6 atoms): 13 s on 4 vCPUs (Intel Xeon).", "Our DFT code, r²SCAN single point, 9 runs: from 9 s (6 atoms, 448 k-points, light settings) to 42 s (12 atoms, 256 k-points, spin-polarised, light settings) on 4 vCPUs (Intel Xeon), summing to 2.8 min.", "Our DFT code, r²SCAN single point, 3 runs (12 atoms, spin-polarised, light settings): from 10 s (224 k-points) to 21 s (256 k-points) on 16 vCPUs, summing to 41 s.", "Our DFT code, r²SCAN relaxation (6 atoms, 448 k-points, 5 steps): 16 s on 4 vCPUs (Intel Xeon).", "Our DFT code, r²SCAN relaxation (6 atoms, 1,089 k-points, 4 steps): 8 s on 16 vCPUs (Intel Xeon).", "Our DFT code, r²SCAN single point with band energies (6 atoms, 567 k-points, bands at 176 k-points): 19 s on 4 vCPUs (Intel Xeon).", "Our DFT code, r²SCAN single point with density of states (6 atoms, 294 k-points, 2,352-point k-mesh for the density of states): 20 s on 4 vCPUs (Intel Xeon).", "Our DFT code, r²SCAN+SOC single point with density of states (6 atoms, 294 k-points, 2,352-point k-mesh for the density of states): 18 s on 16 vCPUs (Intel Xeon).", "Together these used 33 vCPU-minutes."]}}